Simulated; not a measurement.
{"formula": "AuSb", "space_group": "Cm", "property": "plasma frequency and Fermi velocity", "method": {"name": "r²SCAN", "program": "The DFT code and BoltzTraP2 26.3.1", "known_error": "In our tests on 28 metals, its plasma frequencies missed the measured ones by 13% in the median and were mostly too high, most of all in the magnets Fe and FeSn, at 1.7 and 2.6 times the measured."}, "notes": ["BoltzTraP2 interpolated the bands from 3232 irreducible k-points. The sums over the Fermi surface are at 300 K, without spin–orbit coupling. The plasma frequency is Drude's, unscreened. All electrons are taken to have one mean free path λ, which isn't calculated. Correlations that make electrons heavier are left out."], "caution": "The crystal's structure or ground state is in some doubt; see the notes after the results.", "structure": {"cell": {"a": 12.206, "b": 4.01, "c": 6.98, "beta": 124.41}, "sites": [["Au", "2a", 0, 0, 0], ["Au", "2a", 0.1712, 0, 0.5002], ["Au", "2a", 0.5016, 0, 0.4867], ["Sb", "2a", 0.3512, 0, 0.0105], ["Sb", "2a", 0.6419, 0, 0.9673], ["Sb", "2a", 0.8279, 0, 0.4884]], "relaxed_in": "r²SCAN", "starting_structure": "a calculated one from the Alexandria database"}, "values": {"plasma_frequency_eV": 6.4, "rms_fermi_velocity_1e5_m_per_s": 10.3, "resistivity_times_mean_free_path_1e-16_ohm_m2": 12.9, "lowest_plasma_frequency_eV": 5.45, "highest_plasma_frequency_eV": 7.34, "resistivity_times_mean_free_path_along_best_axis_1e-16_ohm_m2": 10.2, "resistivity_times_mean_free_path_along_worst_axis_1e-16_ohm_m2": 16.9}, "ground_state": {"method": "r²SCAN", "program": "dft", "energy_above_hull_meV_per_atom": 39, "magnetic_order": "none"}, "notes_on_the_results": {"notes": ["The plasma frequency is 7.34 eV along b, 6.27 at 16° from a and 5.45 at 16° from the normal to the ab plane, with a root mean square of 6.40. On their own k-mesh, these sums have 0.35 states per eV and atom at the Fermi level.", "The resistivity times λ is 10.2 × 10⁻¹⁶ Ω m² along b, 13.3 at 13° from a and 16.9 at 13° from the normal to the ab plane, with a harmonic mean of 12.9.", "The remaining notes are on the crystal's structure and ground state.", "Another structure of this formula, one from Alexandria in space group Fm-3m, lies 12 meV per atom below the crystal."]}, "run_times": {"this_property": ["r²SCAN single point with band energies (6 atoms, 320 k-points, bands at 152 k-points): 74 s on 4 vCPUs (Intel Xeon).", "r²SCAN single point with band energies, 8 runs (6 atoms, 320 k-points): from 18 s (bands at 320 k-points) to 45 s (bands at 1,077 k-points) on 16 vCPUs (Intel Xeon), summing to 4.3 min.", "BoltzTraP2, band interpolation and Boltzmann transport, 3 runs (6 atoms): from 12 s (5 bands, 152 irreducible k-points) to 16 s (5 bands, 1,113 irreducible k-points) on 4 vCPUs (AMD EPYC), summing to 42 s.", "BoltzTraP2, band interpolation and Boltzmann transport (6 atoms, 5 bands, 3,232 irreducible k-points): 27 s on 32 vCPUs (AMD EPYC).", "Together these used 91 vCPU-minutes."]}}